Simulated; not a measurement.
{"formula": "C18H26MgN8O10S2", "space_group": "P-1", "property": "Bader charges", "method": {"name": "r²SCAN+rVV10, with Bader's analysis of the density", "program": "our DFT code", "known_error": "In our tests on over 100 crystals, our DFT code's and VASP's mean charges of an element differed by 0.01 e in the median, and by about 0.3 e at most, in perchlorates, where our DFT code's match a calculation with all the electrons."}, "notes": ["Sites are numbered by element in the order of the structure's list, and are given only where an element's atoms differ by 0.05 e or more.", "A Bader charge is not an oxidation state: in a salt it's usually smaller, and in an alloy it also counts how the atoms share the space.", "Our own script averages the atoms' charges, and gives any maximum of the density on a bond between two like atoms of a non-metal or metalloid to those atoms.", "The remaining notes are on the crystal's structure and ground state.", "In a crystal of molecules, the gap in r²SCAN+rVV10 was typically 35 to 45% narrower than by G₀W₀ in our tests."], "values": {"mean_charges_e": {"Mg": 1.78, "C": 0.3, "O": -1.3, "N": -0.45, "H": 0.34, "S": 0.32}, "charges_of_unlike_sites_e": {"C1": 0.81, "C2": -0.01, "C3": 0.3, "C4": -0.01, "C5": -0.01, "C6": -0.02, "C7": -0.02, "C8": -0.13, "C9": 1.78, "N1": -0.72, "N2": -0.12, "N3": -0.9, "N4": -0.08, "H1": 0.64, "H2": 0.64, "H3": 0.08, "H4": 0.63, "H5": 0.62, "H6": 0.07, "H7": 0.08, "H8": 0.63, "H9": 0.65, "H10": 0.12, "H11": 0.09, "H12": 0.06, "H13": 0.09}, "mean_basin_volumes_Å3": {"Mg": 4.6, "C": 9.7, "O": 18.2, "N": 12.7, "H": 4.3, "S": 23.9}}, "structure": {"cell": {"a": 6.712, "b": 7.385, "c": 13.131, "alpha": 90.93, "beta": 96.84, "gamma": 101.8}, "sites": [["Mg", "1a", 0, 0, 0], ["C", "2i", 0.0464, 0.4802, 0.7267], ["C", "2i", 0.1722, 0.8728, 0.4063], ["C", "2i", 0.1954, 0.6921, 0.4219], ["C", "2i", 0.2311, 1.0029, 0.4877], ["C", "2i", 0.2835, 0.6415, 0.5158], ["C", "2i", 0.3154, 0.954, 0.5823], ["C", "2i", 0.3445, 0.7744, 0.5953], ["C", "2i", 0.412, 0.4654, 0.8365], ["C", "2i", 0.4254, 0.6511, 0.1424], ["O", "2i", 0.062, 0.2759, 0.9733], ["O", "2i", 0.2247, 0.9427, 0.9144], ["O", "2i", 0.224, 0.0523, 0.1248], ["O", "2i", 0.259, 0.5725, 0.0921], ["O", "2i", 0.47, 0.8167, 0.1766], ["N", "2i", 0.054, 0.6396, 0.7768], ["N", "2i", 0.1135, 0.2992, 0.2631], ["N", "2i", 0.126, 0.553, 0.3423], ["N", "2i", 0.2231, 0.4107, 0.3337], ["H", "2i", 0.0586, 0.6744, 0.0537], ["H", "2i", 0.1427, 0.3674, 0.025], ["H", "2i", 0.1109, 0.9125, 0.3318], ["H", "2i", 0.1918, 0.8299, 0.8705], ["H", "2i", 0.1959, 0.1166, 0.1851], ["H", "2i", 0.2129, 0.1436, 0.4757], ["H", "2i", 0.3032, 0.5007, 0.526], ["H", "2i", 0.323, 0.0321, 0.8822], ["H", "2i", 0.3101, 0.9625, 0.1461], ["H", "2i", 0.3416, 0.4812, 0.9061], ["H", "2i", 0.3635, 0.0556, 0.6455], ["H", "2i", 0.4163, 0.7369, 0.6679], ["H", "2i", 0.4804, 0.6019, 0.812], ["S", "2i", 0.2196, 0.3371, 0.7389]], "relaxed_in": "r²SCAN+rVV10", "starting_structure": "a measured one from the Crystallography Open Database"}, "ground_state": {"method": "r²SCAN+rVV10", "program": "our DFT code", "energy_above_hull_meV_per_atom": 218, "magnetic_order": "none"}, "notes_on_the_results": {"notes": ["The remaining notes are on the crystal's structure and ground state.", "Its volume ends 6% smaller than in the measured structure from which it began. The calculation leaves out thermal and zero-point expansion."]}, "run_times": {"this_property": ["Our DFT code, r²SCAN+rVV10 single point with Bader charges (65 atoms, 72 k-points): 80 s on 16 vCPUs (Intel Xeon)."]}}